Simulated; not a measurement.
{"formula": "CmHAt2", "space_group": "P6_3/mmc", "property": "refractive index and optical absorption", "method": {"name": "r²SCAN+rVV10 by independent particles, moved to HSE06's gap, without excitons, local fields, phonons or spin–orbit coupling", "program": "dft", "known_error": "We have no test on magnets, and in our tests on 54 other crystals with direct gaps over 1.2 eV, it missed the refractive index measured below the gap by 3% on average."}, "notes": ["The onsets share the error of HSE06's gap. We have no test on such magnets, and in our tests on four magnetic dioxides of actinides HSE06 missed the measured gap by 0.3 eV on average.", "The remaining notes are on the crystal's structure and ground state.", "Nearly all the compounds of At and Cm from which the hull is built are copies of like elements' compounds, so a missing competing phase is likelier than usual.", "Spin–orbit coupling, left out unless a result names it, is strong in At. In our r²SCAN tests it raised four astatides' formation energies by 0.2 eV per At atom, lowered KAtF₄'s by as much, and narrowed the astatides' gaps by up to 0.9 eV.", "The gap in r²SCAN+rVV10 is typically 20 to 30% too narrow, by our tests.", "With spin–orbit coupling a gap in r²SCAN+rVV10 is usually too narrow, so it needn't be nearer the real one than the gap without.", "r²SCAN+rVV10 can choose the wrong magnetic order, or give one to a crystal that really has none."], "caution": "Some of these results are doubtful; see the notes after them.", "structure": {"cell": {"a": 4.112, "c": 15.984}, "sites": [["Cm", "2b", 0, 0, 0.25], ["H", "2c", "1/3", "2/3", 0.25], ["At", "4f", "1/3", "2/3", 0.61]], "relaxed_in": "r²SCAN+rVV10", "starting_structure": "a guess, made by putting other elements into another crystal's structure, with its cell estimated from like compounds, by learned potentials and a fit to DFT's volumes"}, "values": {"refractive_index_at_long_wavelengths": 2.44, "electronic_permittivity": 5.95, "refractive_index_at_589_nm": 2.57, "birefringence_at_long_wavelengths": 0.01, "birefringence_at_589_nm": 0.001, "abbe_number": 15, "onset_of_direct_absorption_at_1_per_μm_eV": 3.51, "onset_above_band_gap_eV": 0.16, "onset_of_direct_absorption_at_10_per_μm_eV": 3.8, "direct_absorption_at_589_nm_per_μm": 0, "efficiency_of_an_ideal_solar_cell_0.5_μm_thick_by_direct_absorption_percent": 1.3}, "ground_state": {"method": "r²SCAN+rVV10", "program": "dft", "energy_above_hull_meV_per_atom": 0, "magnetic_order": "antiferromagnetic"}, "notes_on_the_results": {"notes": ["Every transition is moved up by 0.81 eV, which makes the least direct gap 3.36 eV, as in HSE06. That is also its band gap, to within 0.02 eV.", "The transition across r²SCAN+rVV10's least direct gap is weak: its Kane energy 2|p|²/m is 0.01 eV, as a mean over polarisations (0.02 across c and 0.00 along c). That is summed over the 4 transitions within about 0.03 eV of the lowest. The first transition at that point whose mean Kane energy is 1 eV or more lies 0.60 eV higher.", "Some polarisation reaches 1 per μm at 3.44 eV, and at 3.53 eV all of them do, a spread of 0.09 eV. By axis, it is first reached at 3.49 eV across c and 3.52 eV along c.", "Up to 10 eV, the mean ε₂, smoothed by 0.1 eV, has a peak of 10 at 6.1 eV.", "In a magnet one shift for all transitions is crude, and those within an ion's own shell, which colour many such crystals, are missing. Local fields would lower the index and the absorption most for light polarised perpendicular to its layers. In our tests on four layered semiconductors, that index less the one within the layers was 0.2 to 0.6 too high, so a large birefringence may be half the real one, and a small one many times too small or of the wrong sign. If p, d or f levels of Cm and At form a band edge, spin–orbit coupling mixes them, which can brighten a weak or forbidden transition, though not one that parity forbids, and can shrink the spread between polarisations. r²SCAN+rVV10 misplaces the f levels of Cm, so the transitions from or to them are unreliable.", "The order of its spins splits polarisations that the given structure makes alike, so the spread of the onsets is unsure, and the birefringence may owe something to that order.", "Spin–orbit coupling, which is left out, narrows the band gap by an estimated 0.83 eV, and may move the onsets by as much. The Abbe number would be lower, with the edge so near to blue light. A solar cell's efficiency could be far from this one.", "The remaining notes are on the crystal's structure and ground state.", "The ground state's band edges weren't searched for again with spin–orbit coupling, so its gap with that may be too wide."]}, "run_times": {"this_property": ["HSE06 single point with band energies (32 atoms, 4 k-points, bands at 6 k-points, spin-polarised): 10 min on 32 vCPUs (AMD EPYC).", "r²SCAN+rVV10 single point with independent-particle optics (32 atoms, 108 k-points, 260 empty bands, k·p interpolation between the k-points, spin-polarised): 48 min on 32 vCPUs (AMD EPYC).", "r²SCAN+rVV10 single point with independent-particle optics (32 atoms, 108 k-points, 1 k-point for the optics, 165 empty bands, spin-polarised): 4.6 min on 16 vCPUs (Intel Xeon).", "Together these used 32 vCPU-hours."]}}